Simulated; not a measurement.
{"guest": "B", "face": "tetragonal MoSi₂(110)", "about": "B on the face and between the atoms under it. That bears on whether it gathers at the face of a growing film of MoSi2, or is buried in it. The face was cut from the crystal with a = 3.22, c = 7.87 Å, with Mo and Si outermost.", "coverage": "1 B atom in the cell, or 1.9 on each nm²", "method": "Plane-wave PAW DFT in VASP 6.6.1, with its usual datasets at 450 eV. rev-vdW-DF2 made the structures, from the proposals of the learned potential PET-MAD. RPBE, BEEF-vdW and r²SCAN+rVV10 are single points on those, with all lengths scaled to each one's own lattice. The face is an ideal one, in a small cell with no other defect, and energies are electronic unless they say otherwise. The slab is Mo18Si36, 11.4 Å thick with its lowest 18 atoms held, in a cell of 0.54 nm² by 24.9 Å. Its k-mesh is 3×3 for structures and 5×5 for energies, which are extrapolated from a Gaussian smearing of 0.2 eV, and have a dipole correction. The slab's runs have no spin, and each state was tested for a magnet from one start in rev-vdW-DF2. Against rev-vdW-DF2's, lengths are +0.5% in RPBE, +0.0% in BEEF-vdW, -0.5% in r²SCAN+rVV10. A depth is measured from the surface that a ball of radius 4 Å traces as it rolls over the film's nuclei. An atom is on the face where that is negative, shallow down to 2.15 Å, and deep from there to 4.3 Å.", "search": "PET-MAD relaxed 107 starts of the atom, on the face and under it, and found 10 minima that leave the other atoms on their sites. DFT relaxed the lowest few of each zone. A zone's state is the lowest that ended there. Any structure in which whole planes of the film had slid was set aside, even if lower, since these values are for the unfaulted film. PET-MAD then tried 30 bands between near minima, and 48 pushes of the atom. A top is the highest saddle that DFT converged on the lowest route that was found between two states, and was followed down on both sides. A route may begin at any site on the face whose depth is less than −0.8 Å, since moves along the face are taken to be easier. A lower state or route may exist, and a hop this near the face needn't have the bulk's barrier.", "known_errors": ["Our check against measurements, mostly quoted ones, had only lone atoms in pure metals, with no halogen and only two on a lattice site. It added the interstitials' zero-point energies. For the deepest H's energy against the enthalpy of solution in the bulk, in 14 cases (H), rev-vdW-DF2 was off by a mean 0.11 eV (24% of their mean size), and by 21% in the changes between them, which met our mark. The first figure is 42% in RPBE, 52% in BEEF-vdW and 23% in r²SCAN+rVV10. For the face's state against the deepest, beside the enthalpy of segregation, in 15 cases (C, S, Si and H), rev-vdW-DF2 was off by a mean 0.29 eV (23% of their mean size), and by 56% in the changes between them, which missed our mark. The first figure is 25% in RPBE, 25% in BEEF-vdW and 30% in r²SCAN+rVV10. Those on a lattice site were off by 0.70 eV (50%) and 0.75 eV (79%), against measurements that we had marked beforehand as weak.", "For the barriers against measured ones, most of which are of diffusion in the bulk and were set beside the inner hop's, in 15 cases (C, H, N and O), rev-vdW-DF2 was off by a mean 0.24 eV (18% of their mean size), and by 34% in the changes between them, which missed our mark. The first figure is 17% in RPBE, 19% in BEEF-vdW and 19% in r²SCAN+rVV10.", "In random samples, the differences between a case's states and tops moved by a mean 0.01 eV (1% of their mean size) and at most 0.10 eV, in 174 cases, with two more k-points each way in rev-vdW-DF2. Lone atoms' formation energies then moved by a mean 0.01 eV (1% of their mean size) and at most 0.14 eV, in 171 cases. The Bader charges' grid wasn't tested.", "Our DFT code, a second code with its own datasets, differed on the energies between states and tops by a mean 0.02 eV (1% of their mean size) and at most 0.14 eV, in 122 cases, and in r²SCAN+rVV10 by a mean 0.02 eV (1% of their mean size) and at most 0.15 eV, in 122 cases. It didn't repeat the formation energies.", "On lattice sites, a larger slab moved those differences in rev-vdW-DF2 by a mean 0.11 eV (13% of their mean size) and at most 0.53 eV, in 18 cases, and the formation energies by a mean 0.09 eV (5% of their mean size) and at most 0.59 eV, in 20 cases.", "Between the atoms, a larger slab moved those differences in rev-vdW-DF2 by a mean 0.08 eV (4% of their mean size) and at most 0.37 eV, in 9 cases, and the formation energies by a mean 0.05 eV (4% of their mean size) and at most 0.20 eV, in 9 cases.", "With three times the starts, on the same potential, 1 of 119 states and 1 of 15 tops were new or over 0.05 eV lower."], "states": {"on the face": {"formation_energy_eV": {"from": "BH3 less 3/2 H2, in the gas", "rev-vdW-DF2": -0.35, "RPBE": -0.14, "BEEF-vdW": -0.21, "r²SCAN+rVV10": -0.28, "range": "0.21 eV, 86% of their mean size", "signs": "agree"}, "in_rev-vdW-DF2": {"depth_Å": -1.36, "height_over_the_clean_face's_outermost_atoms_Å": 1.05, "nearest_neighbours_Å": {"Si": [1.87, 1.87]}, "bader_charge_e": -1.47, "largest_move_of_a_film_atom_Å": 0.23, "strain_energy_of_the_film_without_its_guests_on_the_structures_mesh_eV": 0.46, "wavenumbers_cm-1": "233 546 809", "it_and_its_neighbours_Å": "B 0.00 0.00 1.05; Si -0.79 -1.33 0.01; Si 0.79 1.33 0.01"}}, "shallow": {"formation_energy_eV": {"from": "BH3 less 3/2 H2, in the gas", "rev-vdW-DF2": -0.37, "RPBE": -0.04, "BEEF-vdW": -0.14, "r²SCAN+rVV10": -0.21, "range": "0.33 eV, 174% of their mean size", "signs": "agree"}, "energy_over_that_on_the_face_eV": {"rev-vdW-DF2": -0.02, "RPBE": 0.1, "BEEF-vdW": 0.07, "r²SCAN+rVV10": 0.07, "range": "0.12 eV, of values near zero", "signs": "too near zero to tell"}, "in_rev-vdW-DF2": {"depth_Å": 1.12, "height_over_the_clean_face's_outermost_atoms_Å": -0.96, "nearest_neighbours_Å": {"Si": [2.02, 2.02, 2.1, 2.1], "Mo": [2.34, 2.34]}, "bader_charge_e": -1.53, "largest_move_of_a_film_atom_Å": 0.56, "strain_energy_of_the_film_without_its_guests_on_the_structures_mesh_eV": 1.47, "wavenumbers_cm-1": "411 565 602", "it_and_its_neighbours_Å": "B 0.00 0.00 -0.96; Si -1.45 -0.02 -2.38; Si 1.45 0.03 -2.38; Si -0.66 -1.31 0.54; Si 0.66 1.31 0.53; Mo 1.89 -1.10 -0.13; Mo -1.89 1.10 -0.13"}}, "deep": {"formation_energy_eV": {"from": "BH3 less 3/2 H2, in the gas", "rev-vdW-DF2": 0.39, "RPBE": 0.69, "BEEF-vdW": 0.59, "r²SCAN+rVV10": 0.57, "range": "0.30 eV, 54% of their mean size", "signs": "agree"}, "energy_over_that_on_the_face_eV": {"rev-vdW-DF2": 0.73, "RPBE": 0.83, "BEEF-vdW": 0.8, "r²SCAN+rVV10": 0.85, "range": "0.12 eV, 15% of their mean size", "signs": "agree"}, "in_rev-vdW-DF2": {"depth_Å": 3.25, "height_over_the_clean_face's_outermost_atoms_Å": -3.36, "nearest_neighbours_Å": {"Si": [1.99, 1.99, 2.01, 2.01]}, "bader_charge_e": -1.87, "largest_move_of_a_film_atom_Å": 0.31, "strain_energy_of_the_film_without_its_guests_on_the_structures_mesh_eV": 1.73, "wavenumbers_cm-1": "460 659 680", "it_and_its_neighbours_Å": "B 0.00 0.00 -3.36; Si -1.48 -0.04 -4.70; Si 1.48 0.04 -4.70; Si -0.79 -1.25 -1.99; Si 0.79 1.25 -1.99"}}}, "barriers": {"rates": "By transition-state theory for one atom, at kT/h over the highest in free energy of the top and the two states, with no tunnelling or count of equivalent paths. Only that atom vibrates, harmonically and as in rev-vdW-DF2, with modes under 50 cm⁻¹ raised to that. At a top it has the two modes across its own motion.", "°C": [200, 300, 400], "from the face to the shallow state": {"route": "PET-MAD's route has 1 saddle. DFT tried the tops of 2 routes.", "inward": {"barrier_eV": {"rev-vdW-DF2": 0.21, "RPBE": 0.24, "BEEF-vdW": 0.26, "r²SCAN+rVV10": 0.27, "range": "0.06 eV, 24% of their mean size"}, "rev-vdW-DF2_zero_point_change_to_the_top_eV": -0.02, "rev-vdW-DF2_prefactor_at_300_°C_per_s": "7.5e+12", "log10_rate_constant_per_s": {"rev-vdW-DF2": [10.9, 11.3, 11.5], "RPBE": [10.5, 10.9, 11.3], "BEEF-vdW": [10.3, 10.8, 11.1], "r²SCAN+rVV10": [10.2, 10.7, 11.0], "range": [0.7, 0.6, 0.5]}}, "outward": {"barrier_eV": {"rev-vdW-DF2": 0.23, "RPBE": 0.15, "BEEF-vdW": 0.2, "r²SCAN+rVV10": 0.2, "range": "0.08 eV, 41% of their mean size"}, "rev-vdW-DF2_zero_point_change_to_the_top_eV": -0.02, "rev-vdW-DF2_prefactor_at_300_°C_per_s": "9.9e+12", "log10_rate_constant_per_s": {"rev-vdW-DF2": [10.8, 11.2, 11.5], "RPBE": [11.6, 11.9, 12.1], "BEEF-vdW": [11.1, 11.5, 11.7], "r²SCAN+rVV10": [11.1, 11.4, 11.7], "range": [0.8, 0.7, 0.6]}}, "top_in_rev-vdW-DF2": {"depth_Å": -1.06, "height_over_the_clean_face's_outermost_atoms_Å": 1.0, "nearest_neighbours_Å": {"Si": [1.84, 1.86], "Mo": [2.37]}, "bader_charge_e": -1.6, "largest_move_of_a_film_atom_Å": 0.94, "strain_energy_of_the_film_without_its_guests_on_the_structures_mesh_eV": 1.2, "wavenumbers_cm-1": "286 909", "it_and_its_neighbours_Å": "B 0.00 0.00 1.00; Si 0.67 1.70 0.82; Si -0.87 -1.26 -0.06; Mo 1.87 -1.01 -0.06"}, "minima_on_its_two_sides_in_rev-vdW-DF2": {"outer": {"is": "on the face", "depth_Å": -1.35, "eV_against_the_top_on_the_structures_mesh": -0.2}, "inner": {"is": "with one of the film's atoms moved by over 1.5 Å", "depth_Å": -0.02, "eV_against_the_top_on_the_structures_mesh": -0.05}}}, "from the shallow state to the deep state": {"route": "PET-MAD's route has 2 saddles, of which DFT tried the highest 2. DFT tried the tops of 2 routes.", "inward": {"barrier_eV": {"rev-vdW-DF2": 1.86, "RPBE": 1.86, "BEEF-vdW": 1.91, "r²SCAN+rVV10": 2.08, "range": "0.22 eV, 11% of their mean size"}, "rev-vdW-DF2_zero_point_change_to_the_top_eV": -0.03, "rev-vdW-DF2_prefactor_at_300_°C_per_s": "8.3e+12", "log10_rate_constant_per_s": {"rev-vdW-DF2": [-6.6, -3.2, -0.8], "RPBE": [-6.6, -3.2, -0.8], "BEEF-vdW": [-7.2, -3.6, -1.2], "r²SCAN+rVV10": [-9.0, -5.2, -2.4], "range": [2.4, 2.0, 1.6]}}, "outward": {"barrier_eV": {"rev-vdW-DF2": 1.1, "RPBE": 1.13, "BEEF-vdW": 1.18, "r²SCAN+rVV10": 1.3, "range": "0.20 eV, 17% of their mean size"}, "rev-vdW-DF2_zero_point_change_to_the_top_eV": -0.04, "rev-vdW-DF2_prefactor_at_300_°C_per_s": "9.9e+12", "log10_rate_constant_per_s": {"rev-vdW-DF2": [1.7, 3.7, 5.1], "RPBE": [1.4, 3.5, 4.9], "BEEF-vdW": [0.8, 3.0, 4.5], "r²SCAN+rVV10": [-0.5, 1.9, 3.6], "range": [2.2, 1.8, 1.5]}}, "top_in_rev-vdW-DF2": {"depth_Å": 1.63, "height_over_the_clean_face's_outermost_atoms_Å": -1.74, "nearest_neighbours_Å": {"Si": [1.99, 2.08], "Mo": [2.22, 2.32]}, "bader_charge_e": -0.94, "largest_move_of_a_film_atom_Å": 1.89, "strain_energy_of_the_film_without_its_guests_on_the_structures_mesh_eV": 3.46, "wavenumbers_cm-1": "432 697", "it_and_its_neighbours_Å": "B 0.00 0.00 -1.74; Si 1.72 0.38 -0.81; Si -0.81 -1.84 -2.27; Mo -2.08 0.50 -2.31; Mo -0.21 1.63 -0.10"}, "minima_on_its_two_sides_in_rev-vdW-DF2": {"outer": {"is": "shallow", "depth_Å": 1.18, "eV_against_the_top_on_the_structures_mesh": -0.43}, "inner": {"is": "with one of the film's atoms moved by over 1.5 Å", "depth_Å": 2.02, "eV_against_the_top_on_the_structures_mesh": -1.2}}}}, "doubts": ["Some of these results are doubtful; see the notes after them."], "notes_on_the_results": {"doubts": ["The shallow state isn't the lowest that was found. A structure with one of the film's atoms moved by over 1.5 Å lies 0.06 eV lower, in rev-vdW-DF2 on the structures' mesh, and such structures weren't sought for themselves.", "The top before the deep state has a minimum on its inner side that lies 0.08 eV under that side's state, so the barrier from there is that much higher."]}, "run_times": ["rev-vdW-DF2 single points on a crystal at several volumes in VASP (3 atoms): 444 s on 16 vCPUs (AMD EPYC).", "RPBE single points on a crystal at several volumes in VASP (3 atoms): 72 s on 16 vCPUs (AMD EPYC).", "BEEF-vdW single points on a crystal at several volumes in VASP (3 atoms): 454 s on 16 vCPUs (AMD EPYC).", "r²SCAN+rVV10 single points on a crystal at several volumes in VASP (3 atoms): 568 s on 16 vCPUs (AMD EPYC).", "a search with the learned potential PET-MAD, 6 runs (54 to 55 atoms): 2 to 1,546 s each on 16 vCPUs (AMD EPYC, Intel Xeon).", "rev-vdW-DF2 relaxation of a slab in VASP, with the learned potential PET-MAD choosing the steps, 13 runs (54 to 55 atoms): 327 to 1,544 s each on 16 vCPUs (AMD EPYC, Intel Xeon).", "rev-vdW-DF2 single point on a slab in VASP, with Bader's charges by critic2, 6 runs (54 to 55 atoms): 416 to 775 s each on 16 vCPUs (AMD EPYC, Intel Xeon).", "RPBE, BEEF-vdW and r²SCAN+rVV10 single points on a slab in VASP, 6 runs (54 to 55 atoms): 1,958 to 2,997 s each on 16 vCPUs (AMD EPYC, Intel Xeon).", "rev-vdW-DF2 test for spin in VASP (54 atoms): 5,185 s on 16 vCPUs (AMD EPYC).", "rev-vdW-DF2 test for spin, force constants of a guest, and single point without it in VASP, 5 runs (55 atoms): 1,245 to 2,637 s each on 16 vCPUs (AMD EPYC, Intel Xeon).", "rev-vdW-DF2 search for a saddle in VASP, with the learned potential PET-MAD choosing the steps, 9 runs (55 atoms): 447 to 2,374 s each on 16 vCPUs (AMD EPYC, Intel Xeon).", "rev-vdW-DF2 band between two minima in VASP, with the learned potential PET-MAD choosing the steps, 6 runs (55 atoms): 702 to 6,029 s each on 32 vCPUs (AMD EPYC, Intel Xeon).", "rev-vdW-DF2 relaxations from a saddle's two sides in VASP, with the learned potential PET-MAD choosing the steps, 4 runs (55 atoms): 1,339 to 2,211 s each on 16 vCPUs (AMD EPYC, Intel Xeon).", "rev-vdW-DF2 relaxation of a molecule, and its single points in four functionals, in VASP, 2 runs (2 to 4 atoms): 132 to 462 s each on 16 vCPUs (AMD EPYC)."]}